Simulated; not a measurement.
{"formula": "BiCu3Se4", "space_group": "I-42m", "property": "surface energy and work function", "of": {"face": "(1 1 0)", "terminations": ["BiCuSe2, with Se at 1.80 Å beneath it as cut", "Se, with 2 Cu at 0.23 Å beneath it as cut"]}, "method": {"name": "r²SCAN on a slab", "program": "dft", "known_error": "In our r²SCAN tests, work functions were 0.2 eV too low on average and up to 0.7 (37 faces of 16 crystals), and five elements' mean surface energies within 21% of measurement; compounds' are untested."}, "notes": ["The surface stress is rough: in our test on one face of a metal, it went from 0.8 to 1.9 N/m with the mesh and the thickness.", "The cut breaks 6.5 Cu–Se (2.39 to 2.40 Å) and 2.2 Bi–Se (2.75 Å) bonds per nm², for the two new faces together.", "The slab's two sides differ, so its energy and stress are their means, and any pair of numbers is in the order of the terminations.", "The slab is bare and stoichiometric. A learned potential (PET-OMat) chose its cut and starting positions, from which r²SCAN relaxed it, with its middle held. A reconstruction may have been missed, and no other thickness was tried.", "The values leave out spin–orbit coupling."], "caution": "Some of these results are doubtful; see the notes after them.", "structure": {"cell": {"a": 5.735, "c": 11.369}, "sites": [["Bi", "2a", 0, 0, 0], ["Cu", "2b", 0, 0, 0.5], ["Cu", "4d", 0, 0.5, 0.25], ["Se", "8i", 0.2219, 0.2219, 0.3616]], "relaxed_in": "r²SCAN", "starting_structure": "a calculated one from the Alexandria database", "slab": {"atoms": 24, "thickness_A": 12.2, "surface_cell": {"a": 6.98, "b": 6.98, "gamma": 109.0}}}, "values": {"mean_surface_energy_J_per_m2": 0.3, "work_function_eV": [4.93, 5.42], "mean_tensile_surface_stress_averaged_over_directions_N_per_m": 0.5, "outer_atoms_move_out_from_slab_middle_A": [{"Se": -0.01, "Cu": -0.55, "Bi": 0.17}, {"Se": 0.0}]}, "ground_state": {"method": "r²SCAN", "program": "dft", "energy_above_hull_meV_per_atom": 38, "magnetic_order": "none"}, "notes_on_the_results": {"notes": ["The atoms of so soft a crystal can stay where the learned potential left them, with forces under the limit, so the outer atoms' moves are unsure.", "Another cut of this face gives 0.38 J/m², as the mean of its two sides.", "The remaining notes are on the crystal's structure and ground state.", "An estimate puts this formula's other structure higher. It rests on a stored DFT result in the DFT code's r²SCAN+rVV10, shifted by a fit to the scale of the DFT code's r²SCAN. Only the shift depends on a structure that a learned potential relaxed."]}, "run_times": {"this_property": ["The learned potential PET-OMat, first guess at the structure, which DFT may not use (8 atoms): 10 s on 4 vCPUs (Intel Xeon).", "The learned potential PET-OMat, screening and relaxations of candidate slabs, 3 runs (at most 112 atoms): from 68 s (1 face) to 4.3 min (12 faces) on 16 vCPUs, summing to 7.8 min.", "r²SCAN relaxation in a fixed cell, 3 runs (cell with vacuum): from 67 s (24 atoms, 49 k-points, 5 steps) to 4.0 min (48 atoms, 18 k-points, 11 steps) on 16 vCPUs, summing to 8.7 min.", "r²SCAN relaxation in a fixed cell (24 atoms, 36 k-points, cell with vacuum, 7 steps): 8.7 min on 4 vCPUs (Intel Xeon Platinum 8175M).", "r²SCAN single point, 5 runs: from 45 s (8 atoms, 1,024 k-points) to 24 min (48 atoms, 40 k-points, cell with vacuum) on 4 vCPUs, summing to 38 min.", "r²SCAN single point, 3 runs: from 83 s (24 atoms, 100 k-points, cell with vacuum) to 3.4 min (16 atoms, 640 k-points) on 16 vCPUs, summing to 6.7 min.", "Together these used 9.3 vCPU-hours.", "These runs were for 4 cuts of its faces together."]}}